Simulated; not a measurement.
{"formula": "RbNbO3", "space_group": "P4mm", "property": "spin–orbit splittings at the band edges", "method": {"name": "r²SCAN with spin–orbit coupling", "program": "dft", "known_error": "In our tests on 11 semiconductors with no atom heavier than tellurium, r²SCAN's split-off energies were typically 5% under the measured ones (in Carrier and Wei, arXiv:cond-mat/0403409), while its gaps are usually too narrow, and its spin splittings have had only one test against measurement (Sakano et al., arXiv:1205.3005)."}, "notes": ["The bands, and so the gap, were made self-consistent with spin–orbit coupling, with no atom moved.", "Coordinates of k are in the reciprocal axes of the conventional cell.", "The remaining notes are on the crystal's structure and ground state.", "The measured crystal that matches it was made under high pressure, and may be only metastable at normal pressure.", "A real form can lie above another if it is made at high pressure or temperature. DFT can also misrank two forms, as r²SCAN puts rutile above anatase, and hcp Co above bcc.", "The gap in r²SCAN is typically 20 to 30% too narrow, by our tests."], "caution": "The crystal's structure or ground state is in some doubt; see the notes after the results.", "values": {"r²SCAN_gap_without_the_coupling_eV": 2.1, "r²SCAN_gap_with_the_coupling_eV": 2.1, "valence_top_at": "near k = (0.5, 0.5, 0.42)", "conduction_bottom_at": "Γ", "valence_spin_splitting_meV": 0, "valence_spin_splitting_coefficient_α_eV_Å": "under 0.05", "conduction_spin_splitting_meV": 0, "conduction_spin_splitting_coefficient_α_eV_Å": "under 0.05"}, "structure": {"cell": {"a": 3.837, "c": 5.506}, "sites": [["Rb", "1a", 0, 0, 0], ["Nb", "1b", 0.5, 0.5, 0.5083], ["O", "1b", 0.5, 0.5, 0.1854], ["O", "2c", 0.5, 0, 0.5974]], "relaxed_in": "r²SCAN", "starting_structure": "a measured one from the Crystallography Open Database"}, "ground_state": {"method": "r²SCAN", "program": "dft", "energy_above_hull_meV_per_atom": 19, "magnetic_order": "none"}, "notes_on_the_results": {"notes": ["Without the coupling, neither edge is a threefold level that lies clear of the other bands, so no split-off energy is given.", "Spins at the valence edge: the band's two branches lie within 1 meV of each other. Near A they have no splitting that is linear in k, or one with a coefficient under 0.05 eV Å.", "Spins at the conduction edge: the band's two branches lie within 1 meV of each other. Near Γ they have no splitting that is linear in k, or one with a coefficient under 0.05 eV Å.", "The remaining notes are on the crystal's structure and ground state.", "The crystal's relaxation moved far from the starting structure.", "Its volume ends 17% larger and its cell's c ends 28% longer than in the measured structure from which it began, which is beyond the usual error.", "The crystal lies 19 meV per atom above another structure of this formula, a measured one (COD 1530739) in space group P-1."]}, "run_times": {"this_property": ["r²SCAN+SOC single point with band energies (5 atoms, 100 k-points, with a search for the band edges over many further k-points): 7 s on 16 vCPUs (AMD EPYC)."]}}